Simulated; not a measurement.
{"formula": "Cu5Mn2(PO4)4(OH)2", "space_group": "P-1", "property": "magnetic ground state among collinear orders", "method": {"name": "r²SCAN+U (U = 3 eV on Cu and 1.7 eV on Mn)", "program": "dft", "known_error": "On oxides and halides with a U in our tests, it told rightly whether a magnet has a net moment or is an antiferromagnet in 158 of 184, missed measured ordered moments by 0.3 μB on average, and gave an order to 10 of 11 that really have none. Its competing phases and elements may have used one too. Put on one zero, their energies agreed within 0.13 meV per atom in nine of ten, but about one magnetic run in fifty ended in another state."}, "notes": ["The moments are spins alone, and a site's is that within a sphere whose radius is about 0.4 of its atom's shortest bond.", "A label such as Cu1 counts that element's sites, in the structure's order.", "In our tests on ten oxides and oxychlorides of divalent Cu, the gap in r²SCAN with a U missed measured ones by 0.4 eV on average, and was from 1.0 too narrow to 0.4 too wide.", "Where Cu is beyond divalent, the gap and the moments can be false: r²SCAN with a U gave both to LaCuO₃, whose films are paramagnetic metals (Wang et al., arXiv:2504.07369, 2025)."], "caution": "Some of these results are doubtful; see the notes after them.", "structure": {"cell": {"a": 5.363, "b": 7.556, "c": 8.841, "alpha": 108.41, "beta": 95.78, "gamma": 101.39}, "sites": [["Cu", "1a", 0, 0, 0], ["Cu", "2i", 0.2421, 0.4738, 0.39], ["Cu", "2i", 0.2711, 0.1035, 0.5005], ["Mn", "2i", 0.4516, 0.7118, 0.0211], ["H", "2i", 0.3438, 0.4369, 0.6621], ["P", "2i", 0.0019, 0.7135, 0.1997], ["P", "2i", 0.3396, 0.842, 0.7337], ["O", "2i", 0.0049, 0.1303, 0.6389], ["O", "2i", 0.0971, 0.6902, 0.632], ["O", "2i", 0.1146, 0.8073, 0.0799], ["O", "2i", 0.1792, 0.5859, 0.2232], ["O", "2i", 0.2785, 0.4045, 0.873], ["O", "2i", 0.2742, 0.0004, 0.875], ["O", "2i", 0.3929, 0.3791, 0.558], ["O", "2i", 0.4681, 0.251, 0.1972], ["O", "2i", 0.4686, 0.9511, 0.6299]], "relaxed_in": "r²SCAN+U (U = 3 eV on Cu and 1.7 eV on Mn)", "starting_structure": "a measured one from the Crystallography Open Database"}, "values": {"magnetic_order": "antiferromagnetic", "kind_of_order_is_decided_in_this_method": true, "net_moment_μB_per_formula_unit": 0.0, "site_moments_μB": {"Cu1": [0.74, -0.74], "Cu2": [0.74, -0.74], "Cu3": [0.75, -0.75], "Mn": [4.21, -4.21], "O2": [0.03, -0.03], "O3": [0.06, -0.06], "O6": [0.03, -0.03], "O7": [0.03, -0.03], "O9": [0.06, -0.06]}, "list_of_orders": [{"order": "the ground state's order (spins opposed in all of the Cu3–Cu3 pairs at 3.00 Å, all of the Cu2–Cu2 pairs at 3.08 Å, half of the Cu2–Cu3 pairs at 3.27 Å and all of the Cu1–Mn pairs at 3.35 Å)", "energy_meV_per_magnetic_atom": -11.2}, {"order": "spins opposed in none of the Cu3–Cu3 pairs at 3.00 Å, all of the Cu2–Cu2 pairs at 3.08 Å, none of the Cu2–Cu3 pairs at 3.27 Å and all of the Cu1–Mn pairs at 3.35 Å", "energy_meV_per_magnetic_atom": -10.5}, {"order": "spins opposed in all of the Cu3–Cu3 pairs at 3.00 Å, all of the Cu2–Cu2 pairs at 3.08 Å, all of the Cu2–Cu3 pairs at 3.27 Å and none of the Cu1–Mn pairs at 3.35 Å", "energy_meV_per_magnetic_atom": -9.6}, {"order": "Cu opposed to Mn (spins opposed in none of the Cu3–Cu3 pairs at 3.00 Å, none of the Cu2–Cu2 pairs at 3.08 Å, none of the Cu2–Cu3 pairs at 3.27 Å and all of the Cu1–Mn pairs at 3.35 Å)", "energy_meV_per_magnetic_atom": -7.1}, {"order": "parallel spins", "energy_meV_per_magnetic_atom": 0}]}, "ground_state": {"method": "r²SCAN+U", "program": "dft", "energy_above_hull_meV_per_atom": 1}, "notes_on_the_results": {"notes": ["By their coarse meshes of k-points, the list's energies can be several meV off.", "Spins are opposed in all of the Cu3–Cu3 pairs at 3.02 Å and in all of the Cu2–Cu2 pairs at 3.10 Å.", "This is the lowest state found from 32 collinear starts. The list's distances and energies, per Cu or Mn atom, are from rougher runs with fewer k-points, on the structure relaxed from parallel spins. With the two compared states relaxed and with the full k-points, this state lies 11.8 meV per Cu or Mn atom below parallel spins. The list leaves out further states, from −9.6 up.", "In its magnetic order, a distortion shifts atoms by up to 0.01 Å, which is averaged out in the structure that is given.", "The electrons with a U may settle in several states, and this is the lowest that a search found in this cell."]}}